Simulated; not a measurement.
{"molecule": "RhMeF2", "what": "How difluoro(methyl)rhodium ionises, takes up an electron and breaks into ions, in the gas", "formula": "CH3F2Rh", "ligands": {"Me": "methyl"}, "about": "Each species is calculated as one molecule in vacuum, in its lowest form found. Molecules are chosen to fill series, and some have never been made.", "series": ["The ions of MMeF2, in the gas", "The ions of RhF2X, in the gas", "The ions of RhMe₃₋ₙFₙ, in the gas", "The ions of RhMeFₙ, in the gas", "Ions by the loss of Me from MMeF2, in the gas", "Ions by the loss of X from RhF2X, in the gas", "Ions by the loss of Me from RhMeFₙ, in the gas", "Ions by the loss of F from MMeF2, in the gas", "Ions by the loss of F from RhF2X, in the gas"], "method": {"program": "PySCF 2.15.1, with density fitting. Our own code converges most of its orbitals, by direct minimisation, moves the atoms, and does some of its sums in a faster order.", "structures": "Relaxed in ωB97X-D3(BJ) and def2-TZVP (def2-SVP on C and H past 12 atoms), with core potentials beyond Kr, and with diffuse s and p functions for an anion. Differences of its forces gave the harmonic vibrations. Hirshfeld's charges and spins rest on spherical, spin-restricted Hartree–Fock atoms in their ground configurations, with fractional fillings.", "search": "A neutral's shapes, conformers and spins were searched with the learned potential OrbMol-v2, and then with DFT. Each ion was relaxed in its likely spins, first in def2-SVP, from the neutral's structure, from forms that the potential proposed and, with up to 8 atoms, from stretched and bent ones. It's the lowest form that any start reached, even if its bonds changed. Other isomers weren't searched for, and may lie lower.", "energies": "Differences of single points on those structures, with all electrons and scalar relativity (X2C), in x2c-TZVPPall with diffuse s, p and d functions (on H, x2c-TZVPall with a diffuse s). Each electronic state is the lowest found in ωB97X-D3(BJ), and the other methods start from it. Open shells are unrestricted, and so is a singlet where that was found to lower it. The main method is ωB97M-V, whose VV10 term is added after convergence, and B2GP-PLYP is a double hybrid. Each species has the spin that is lowest in ωB97M-V, unless all three other functionals put another lower. PBE0, and r²SCAN more so, tend to spread a hole or an extra electron too widely, which makes such ions too stable. An anion counts only if it holds its electron, in ωB97M-V and at its own structure, since the energy of one that doesn't depends on the basis.", "CCSD(T)": "On BHandHLYP's determinant of the same state, in x2c-QZVPPall with diffuse s to f functions (on H, x2c-TZVPPall with diffuse s and p). The empty orbitals are cut to the natural ones with fillings over about 10⁻⁴, and MP2 adds the rest. The valence is correlated, with the outer core of groups 1 to 12 and the filled d shell of groups 13 and 14. It isn't extrapolated to a complete basis.", "shared_terms": "Every method's value includes the same spin–orbit shift, from two-component X2C with Boettger's screening, in a split-valence basis, with 30% exact and 70% non-collinear Slater exchange, whose spin part is scaled where a transition metal's spin would otherwise change. In tests that scaling itself lowered a state by up to 0.14 eV (2% of an ionisation energy), and which states had it isn't recorded. The shift can also miss much of a degenerate level's lowering, which matters most in small radicals of heavy metals. Adiabatic values and thresholds are for 0 K, with the same unscaled zero-point energies. Vertical ones have none. An affinity is positive where the anion lies below the neutral.", "neutrals_whose_search_was_refined_in_PBE0-D3(BJ)_in_dft": ["RhF2", "CH3"]}, "checks_against_measurements": ["On 24 measured vertical ionisation energies of transition metals' compounds (d⁰ and d¹⁰ halides and oxides, metallocenes and two carbonyls), ωB97M-V is off by a mean of 0.22 eV (2.3%), which passes the limit of 5% that was set beforehand, as do its trends. It had no case like this one, so this counts as unchecked.", "On 23 measured adiabatic ionisation energies of transition metals' compounds (small oxides, carbonyls, Cp compounds and three monofluorides), ωB97M-V is off by a mean of 0.22 eV (2.9%), which passes the limit of 5% that was set beforehand, as do its trends. It had no case like this one, so this counts as unchecked.", "On 36 measured adiabatic electron affinities of transition metals' compounds (mostly oxides and carbonyls, with only two halides), ωB97M-V is off by a mean of 0.20 eV (9.8%), which passes the limit of 12% that was set beforehand, as do its trends. It had no case like this one, so this counts as unchecked.", "On 14 measured vertical detachment energies (two thirds of them of metal halides' closed-shell anions), ωB97M-V is off by a mean of 0.13 eV (2.7%), but that is too few to judge. It gave no value for 1 more. Its mean signed error is -2.0%, and its largest is 0.22 eV. Its differences between related molecules are 17% off, and 5 of the 5 that are clearly not zero have the right sign. The other methods' mean errors are PBE0-D3(BJ) 11.1% on 14, r²SCAN-D4 15.0% on 14, B2GP-PLYP-D3(BJ) 5.4% on 14, CCSD(T) 1.2% on 14.", "On 16 measured thresholds of dissociative ionisation (of halomethanes, three hydrides and three carbonyls), ωB97M-V is off by a mean of 0.25 eV (2.1%), which passes the limit of 3% that was set beforehand, as do its trends. It had no case like this one, so this counts as unchecked.", "Vertical affinities and the other thresholds have no check of their own."], "check_of_the_search": "120 of these molecules, of up to 25 atoms, were drawn at random and calculated again from other starts, with twice the search. Of 63 main-group ones, 59 kept their ionisation energies and adiabatic affinity within 0.05 eV (about 0.5% of an ionisation energy), and in 1 a value changed by over 0.2 eV or only one search found the ion. Of 57 with a transition metal, 54 kept their ionisation energies and adiabatic affinity within 0.05 eV (about 0.5% of an ionisation energy), and in none a value changed by over 0.2 eV or only one search found the ion.", "check_in_a_second_code": "Psi4 1.11 repeated ωB97M-V's single points for 56 small molecules drawn at random, from its own first guess and with no search for the electronic state. Of 99 adiabatic ionisation energies and affinities, 88 agree within 0.02 eV (about 0.2% of an ionisation energy, or 1% of an affinity), and 9 differ by over 0.1 eV. In 8 of those Psi4's total energies are the higher, as they would be if it stopped in a higher state. The median difference is 0.3 meV. ", "ionisation": {"vertical_ionisation_energy": {"eV": {"ωB97M-V": 10.2, "PBE0-D3(BJ)": 10.03, "r²SCAN-D4": 9.79, "B2GP-PLYP-D3(BJ)": 10.14, "CCSD(T)": 10.18}, "agreement": "They agree on its sign, and span 0.41 eV (4% of ωB97M-V's).", "of_which_eV": {"spin–orbit": 0.02}}, "adiabatic_ionisation_energy": {"eV": {"ωB97M-V": 10.01, "PBE0-D3(BJ)": 9.83, "r²SCAN-D4": 9.65, "B2GP-PLYP-D3(BJ)": 9.92, "CCSD(T)": 9.98}, "agreement": "They agree on its sign, and span 0.36 eV (4% of ωB97M-V's).", "of_which_eV": {"zero-point": 0.0, "spin–orbit": 0.02}}, "the_ion's_relaxation_from_the_neutral's_structure_in_ωB97M-V_eV": -0.2, "the_orbital_that_is_emptied_in_ωB97M-V": {"percent_on": {"Rh 4d": 67, "F 2p": 12, "C 2p": 10, "Rh 5s": 9}, "rms_radius_Å": 1.3, "without_that_electron_it_is_a": "quartet"}}, "attachment": {"vertical_electron_affinity": {"eV": {"ωB97M-V": 2.48, "PBE0-D3(BJ)": 2.33, "r²SCAN-D4": 2.18, "B2GP-PLYP-D3(BJ)": 2.51, "CCSD(T)": 2.48}, "agreement": "They agree on its sign, and span 0.33 eV (13% of ωB97M-V's).", "of_which_eV": {"spin–orbit": -0.01}}, "adiabatic_electron_affinity": {"eV": {"ωB97M-V": 2.78, "PBE0-D3(BJ)": 2.57, "r²SCAN-D4": 2.43, "B2GP-PLYP-D3(BJ)": 2.77, "CCSD(T)": 2.74}, "agreement": "They agree on its sign, and span 0.35 eV (13% of ωB97M-V's).", "of_which_eV": {"zero-point": 0.04, "spin–orbit": -0.01}}, "anion's_vertical_detachment_energy": {"eV": {"ωB97M-V": 3.0, "PBE0-D3(BJ)": 2.84, "r²SCAN-D4": 2.67, "B2GP-PLYP-D3(BJ)": 3.04, "CCSD(T)": 3.0}, "agreement": "They agree on its sign, and span 0.37 eV (12% of ωB97M-V's).", "of_which_eV": {"spin–orbit": -0.02}}, "the_ion's_relaxation_from_the_neutral's_structure_in_ωB97M-V_eV": -0.25, "the_extra_electron's_orbital_in_the_relaxed_anion_in_ωB97M-V": {"percent_on": {"Rh 4d": 79, "F 2p": 10, "Rh 5s": 6}, "rms_radius_Å": 1.2, "without_that_electron_it_is_a": "triplet"}}, "breaking": {"a_threshold_is": "The least energy that an electron has to bring, for two parts at rest in their lowest forms. An ion can appear later than that, since no barrier or rate of breaking is calculated, and attachment happens only at the molecule's resonances, which aren't calculated either. A negative threshold means that the step gives out energy. To break a bond into neutrals or an ion pair, an electron usually has to excite the molecule first, which can take several eV more than the energy given. Only the breaks that are listed were calculated, and another, such as one within a ligand or the loss of H2 or HX, may need less.", "breaks": [{"parts": [{"species": "RhF2", "name": "rhodium difluoride", "spins": {"RhF2": "quartet", "RhF2⁺": "triplet", "RhF2⁻": "triplet"}, "in_ωB97M-V_eV": {"adiabatic ionisation energy": 10.78, "adiabatic electron affinity": 2.51}}, {"species": "CH3", "name": "methyl radical", "spins": {"CH3": "doublet", "CH3⁺": "singlet", "CH3⁻": "singlet"}, "in_ωB97M-V_eV": {"adiabatic ionisation energy": 9.74, "adiabatic electron affinity": 0.05}}], "thresholds": [{"bond dissociation energy at 0 K": "RhMeF2 → RhF2 + CH3", "eV": {"ωB97M-V": 1.73, "PBE0-D3(BJ)": 1.83, "r²SCAN-D4": 2.09, "B2GP-PLYP-D3(BJ)": 1.8, "CCSD(T)": 1.9}, "agreement": "They agree on its sign, and span 0.36 eV (21% of ωB97M-V's).", "of_which_eV": {"zero-point": -0.18, "spin–orbit": 0.02}}, {"dissociative ionisation": "e⁻ + RhMeF2 → RhF2⁺ + CH3 + 2 e⁻", "eV": {"ωB97M-V": 12.51, "PBE0-D3(BJ)": 12.51, "r²SCAN-D4": 12.58, "B2GP-PLYP-D3(BJ)": 12.57, "CCSD(T)": 12.72}, "agreement": "They agree on its sign, and span 0.21 eV (2% of ωB97M-V's).", "of_which_eV": {"zero-point": -0.16, "spin–orbit": 0.0}, "dissociation_energy_of_RhMeF2⁺_into_these_in_ωB97M-V_eV": 2.5}, {"dissociative ionisation": "e⁻ + RhMeF2 → RhF2 + CH3⁺ + 2 e⁻", "eV": {"ωB97M-V": 11.46, "PBE0-D3(BJ)": 11.82, "r²SCAN-D4": 12.24, "B2GP-PLYP-D3(BJ)": 11.58, "CCSD(T)": 11.71}, "agreement": "They agree on its sign, and span 0.78 eV (7% of ωB97M-V's).", "of_which_eV": {"zero-point": -0.14, "spin–orbit": 0.02}, "dissociation_energy_of_RhMeF2⁺_into_these_in_ωB97M-V_eV": 1.45}, {"dissociative attachment": "e⁻ + RhMeF2 → RhF2⁻ + CH3", "eV": {"ωB97M-V": -0.78, "PBE0-D3(BJ)": -0.6, "r²SCAN-D4": -0.47, "B2GP-PLYP-D3(BJ)": -0.84, "CCSD(T)": -0.76}, "agreement": "They agree on its sign, and span 0.37 eV (47% of ωB97M-V's).", "of_which_eV": {"zero-point": -0.21, "spin–orbit": -0.01}, "dissociation_energy_of_RhMeF2⁻_into_these_in_ωB97M-V_eV": 2.0}, {"dissociative attachment": "e⁻ + RhMeF2 → RhF2 + CH3⁻", "eV": {"ωB97M-V": 1.67, "PBE0-D3(BJ)": 1.9, "r²SCAN-D4": 2.22, "B2GP-PLYP-D3(BJ)": 1.85, "CCSD(T)": 1.85}, "agreement": "They agree on its sign, and span 0.55 eV (33% of ωB97M-V's).", "of_which_eV": {"zero-point": -0.21, "spin–orbit": 0.02}, "dissociation_energy_of_RhMeF2⁻_into_these_in_ωB97M-V_eV": 4.45}, {"ion pair": "e⁻ + RhMeF2 → RhF2⁻ + CH3⁺ + e⁻", "eV": {"ωB97M-V": 8.95, "PBE0-D3(BJ)": 9.4, "r²SCAN-D4": 9.68, "B2GP-PLYP-D3(BJ)": 8.94, "CCSD(T)": 9.04}, "agreement": "They agree on its sign, and span 0.74 eV (8% of ωB97M-V's).", "of_which_eV": {"zero-point": -0.16, "spin–orbit": -0.01}}]}, {"parts": [{"species": "RhMeF", "name": "fluoro(methyl)rhodium", "spins": {"RhMeF": "doublet", "RhMeF⁺": "triplet", "RhMeF⁻": "triplet"}, "in_ωB97M-V_eV": {"adiabatic ionisation energy": 8.95, "adiabatic electron affinity": 2.02}}, {"species": "F", "name": "fluorine atom", "spins": {"F": "doublet", "F⁺": "triplet", "F⁻": "singlet"}, "in_ωB97M-V_eV": {"adiabatic ionisation energy": 17.43, "adiabatic electron affinity": 3.34}}], "thresholds": [{"bond dissociation energy at 0 K": "RhMeF2 → RhMeF + F", "eV": {"ωB97M-V": 3.95, "PBE0-D3(BJ)": 4.02, "r²SCAN-D4": 4.43, "B2GP-PLYP-D3(BJ)": 3.97, "CCSD(T)": 4.13}, "agreement": "They agree on its sign, and span 0.48 eV (12% of ωB97M-V's).", "of_which_eV": {"zero-point": -0.09, "spin–orbit": -0.02}}, {"dissociative ionisation": "e⁻ + RhMeF2 → RhMeF⁺ + F + 2 e⁻", "eV": {"ωB97M-V": 12.89, "PBE0-D3(BJ)": 12.84, "r²SCAN-D4": 13.1, "B2GP-PLYP-D3(BJ)": 12.97, "CCSD(T)": 13.02}, "agreement": "They agree on its sign, and span 0.26 eV (2% of ωB97M-V's).", "of_which_eV": {"zero-point": -0.09, "spin–orbit": -0.04}, "dissociation_energy_of_RhMeF2⁺_into_these_in_ωB97M-V_eV": 2.88}, {"dissociative ionisation": "e⁻ + RhMeF2 → RhMeF + F⁺ + 2 e⁻", "eV": {"ωB97M-V": 21.37, "PBE0-D3(BJ)": 21.45, "r²SCAN-D4": 21.95, "B2GP-PLYP-D3(BJ)": 21.34, "CCSD(T)": 21.45}, "agreement": "They agree on its sign, and span 0.61 eV (3% of ωB97M-V's).", "of_which_eV": {"zero-point": -0.09, "spin–orbit": -0.02}, "dissociation_energy_of_RhMeF2⁺_into_these_in_ωB97M-V_eV": 11.36}, {"dissociative attachment": "e⁻ + RhMeF2 → RhMeF⁻ + F", "eV": {"ωB97M-V": 1.93, "PBE0-D3(BJ)": 2.07, "r²SCAN-D4": 2.45, "B2GP-PLYP-D3(BJ)": 1.89, "CCSD(T)": 1.98}, "agreement": "They agree on its sign, and span 0.56 eV (29% of ωB97M-V's).", "of_which_eV": {"zero-point": -0.15, "spin–orbit": -0.01}, "dissociation_energy_of_RhMeF2⁻_into_these_in_ωB97M-V_eV": 4.7}, {"dissociative attachment": "e⁻ + RhMeF2 → RhMeF + F⁻", "eV": {"ωB97M-V": 0.61, "PBE0-D3(BJ)": 0.8, "r²SCAN-D4": 1.14, "B2GP-PLYP-D3(BJ)": 0.62, "CCSD(T)": 0.79}, "agreement": "They agree on its sign, and span 0.53 eV (87% of ωB97M-V's).", "of_which_eV": {"zero-point": -0.09, "spin–orbit": -0.02}, "dissociation_energy_of_RhMeF2⁻_into_these_in_ωB97M-V_eV": 3.39}, {"ion pair": "e⁻ + RhMeF2 → RhMeF⁺ + F⁻ + e⁻", "eV": {"ωB97M-V": 9.56, "PBE0-D3(BJ)": 9.62, "r²SCAN-D4": 9.81, "B2GP-PLYP-D3(BJ)": 9.62, "CCSD(T)": 9.68}, "agreement": "They agree on its sign, and span 0.25 eV (3% of ωB97M-V's).", "of_which_eV": {"zero-point": -0.09, "spin–orbit": -0.03}}]}], "notes": ["In ωB97M-V the lowest dissociative ionisation here is e⁻ + RhMeF2 → RhF2 + CH3⁺ + 2 e⁻, at 11.46 eV. It's the lowest in the other methods too.", "In ωB97M-V the lowest dissociative attachment here is e⁻ + RhMeF2 → RhF2⁻ + CH3, at -0.78 eV. It's the lowest in the other methods too."]}, "structures": [{"species": "RhMeF2", "spin": "triplet", "⟨S²⟩_in_ωB97M-V": 2.01, "spins_relaxed": ["singlet", "triplet", "quintet"], "electronic_energies_of_other_low_spins_over_this_one_eV": {"singlet": {"ωB97M-V": 0.35, "PBE0-D3(BJ)": 0.35, "r²SCAN-D4": 0.36, "B2GP-PLYP-D3(BJ)": 0.37, "note": "This is a mixture of spins (⟨S²⟩ is 0.99 in ωB97M-V), so the pure singlet's gap may differ much. It's probably about twice as large."}}, "starts_relaxed": {"by the learned potential": 58, "by DFT": 15}, "in_ωB97X-D3(BJ)": {"parts": [{"part": "Rh", "count": 1, "Hirshfeld_charge_e": 0.61, "Hirshfeld_spin": 1.67}, {"part": "Me", "count": 1, "distances_Å": {"Rh–C": 2.0}, "Hirshfeld_charge_e": 0.0, "Hirshfeld_spin": -0.02}, {"part": "F", "count": 2, "distances_Å": {"Rh–F": 1.85}, "Hirshfeld_charge_e": -0.3, "Hirshfeld_spin": 0.18}], "angles_degrees": {"C–Rh–F": [91, 98], "F–Rh–F": [171]}, "zero_point_energy_eV": 1.096, "harmonic_wavenumbers_cm⁻¹": "113 143 177 202 555 596 673 777 816 1248 1441 1456 3075 3185 3219", "atoms_Å": "Rh 0.000 0.000 0.000; C -1.184 -0.795 -1.402; H -1.610 0.054 -1.939; H -0.532 -1.397 -2.036; H -1.943 -1.393 -0.905; F 1.095 1.003 -1.104; F -0.928 -0.898 1.338"}}, {"species": "RhMeF2⁺", "spin": "quartet", "⟨S²⟩_in_ωB97M-V": 3.76, "spins_relaxed": ["doublet", "quartet"], "electronic_energies_of_other_low_spins_over_this_one_eV": {"doublet": {"ωB97M-V": 0.45, "PBE0-D3(BJ)": 0.44, "r²SCAN-D4": 0.41, "B2GP-PLYP-D3(BJ)": 0.56, "note": "This is a mixture of spins (⟨S²⟩ is 1.78 in ωB97M-V), so the pure doublet's gap may differ much."}}, "starts_relaxed": {"by the learned potential": 48, "by DFT": 13}, "in_ωB97X-D3(BJ)": {"parts": [{"part": "Rh", "count": 1, "Hirshfeld_charge_e": 1.01, "Hirshfeld_spin": 2.25}, {"part": "Me", "count": 1, "distances_Å": {"Rh–C": 2.066}, "Hirshfeld_charge_e": 0.3, "Hirshfeld_spin": 0.09}, {"part": "F", "count": 2, "distances_Å": {"Rh–F": 1.795}, "Hirshfeld_charge_e": -0.15, "Hirshfeld_spin": 0.33}], "angles_degrees": {"C–Rh–F": [93, 95], "F–Rh–F": [172]}, "zero_point_energy_eV": 1.098, "harmonic_wavenumbers_cm⁻¹": "80 123 171 192 473 699 749 770 839 1269 1415 1417 3069 3219 3228", "atoms_Å": "Rh 0.000 0.000 0.000; C -1.207 -0.756 -1.497; H -1.584 0.148 -1.975; H -0.507 -1.343 -2.090; H -1.940 -1.329 -0.930; F 0.988 0.946 -1.162; F -0.846 -0.860 1.329"}}, {"species": "RhMeF2⁻", "spin": "doublet", "⟨S²⟩_in_ωB97M-V": 0.75, "spins_relaxed": ["doublet", "quartet"], "starts_relaxed": {"by the learned potential": 26, "by DFT": 7}, "in_ωB97X-D3(BJ)": {"parts": [{"part": "Rh", "count": 1, "Hirshfeld_charge_e": 0.17, "Hirshfeld_spin": 0.92}, {"part": "Me", "count": 1, "distances_Å": {"Rh–C": 1.989}, "Hirshfeld_charge_e": -0.27, "Hirshfeld_spin": -0.03}, {"part": "F", "count": 2, "distances_Å": {"Rh–F": 1.962}, "Hirshfeld_charge_e": -0.45, "Hirshfeld_spin": 0.05}], "angles_degrees": {"C–Rh–F": [93, 94], "F–Rh–F": [173]}, "zero_point_energy_eV": 1.053, "harmonic_wavenumbers_cm⁻¹": "40 127 157 209 476 517 593 741 795 1214 1457 1461 3011 3085 3106", "atoms_Å": "Rh 0.000 0.000 0.000; C -0.633 -1.263 -1.399; H -1.057 -0.696 -2.236; H 0.217 -1.849 -1.768; H -1.388 -1.933 -0.973; F 1.044 1.055 -1.282; F -0.967 -0.914 1.438"}}], "run_times": ["search over shapes, conformers and spins, with the learned potential OrbMol-v2, 2 runs (6 to 7 atoms): 23 to 27 s each on 4 vCPUs (AMD EPYC).", "ωB97X-D3(BJ) relaxations of a neutral species, with its vibrations, and its single points in four functionals and with spin–orbit coupling, and its ions at that structure, its Hartree–Fock orbitals and its dipole in small fields, in PySCF, 5 runs (1 to 7 atoms): 14 to 1,707 s each on 4 vCPUs (AMD EPYC, Intel Xeon).", "CCSD(T) in a quadruple-zeta basis, in PySCF, 6 runs (7 atoms): 505 to 831 s each on 16 vCPUs (AMD EPYC, Intel Xeon).", "search over the ions' shapes, conformers and spins, with the learned potential OrbMol-v2, 4 runs (3 to 7 atoms): 24 to 49 s each on 4 vCPUs (AMD EPYC).", "ωB97X-D3(BJ) relaxations of a cation, with its vibrations, and its single points in four functionals and with spin–orbit coupling, in PySCF, 5 runs (1 to 7 atoms): 10 to 998 s each on 4 vCPUs (AMD EPYC, Intel Xeon).", "ωB97X-D3(BJ) relaxations of an anion, with its vibrations, and its single points in four functionals and with spin–orbit coupling, in PySCF, 5 runs (1 to 7 atoms): 13 to 1,025 s each on 4 vCPUs (AMD EPYC).", "CCSD(T) in a quadruple-zeta basis, in PySCF, 12 runs (3 to 6 atoms): 115 to 428 s each on 8 vCPUs (AMD EPYC, Intel Xeon).", "CCSD(T) in a quadruple-zeta basis, in PySCF, 6 runs (1 to 4 atoms): 7 to 14 s each on 4 vCPUs (AMD EPYC)."]}